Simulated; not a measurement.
{"formula": "La2MnPt6B", "space_group": "R-3m", "property": "plasma frequency and Fermi velocity", "method": {"name": "r²SCAN", "program": "The DFT code and BoltzTraP2 26.3.1", "known_error": "In our tests on 28 metals, its plasma frequencies missed the measured ones by 13% in the median and were mostly too high, most of all in the magnets Fe and FeSn, at 1.7 and 2.6 times the measured."}, "notes": ["BoltzTraP2 interpolated the bands from 515 irreducible k-points. The sums over the Fermi surface are at 300 K, without spin–orbit coupling. The plasma frequency is Drude's, unscreened. All electrons are taken to have one mean free path λ, which isn't calculated. Correlations that make electrons heavier are left out.", "These are the figures of the magnetic order that is given, and can change much with that order.", "The remaining notes are on the crystal's structure and ground state.", "r²SCAN can give a metal moments that are too large, or that the real one lacks, and can choose the wrong order."], "values": {"plasma_frequency_eV": 2.69, "rms_fermi_velocity_1e5_m_per_s": 3.65, "resistivity_times_mean_free_path_1e-16_ohm_m2": 27.7, "lowest_plasma_frequency_eV": 1.81, "highest_plasma_frequency_eV": 3.03, "resistivity_times_mean_free_path_along_best_axis_1e-16_ohm_m2": 22.9, "resistivity_times_mean_free_path_along_worst_axis_1e-16_ohm_m2": 47.1}, "structure": {"cell": {"a": 5.735, "c": 19.645}, "sites": [["La", "6c", 0, 0, 0.2836], ["Mn", "3a", 0, 0, 0], ["Pt", "18h", 0.1601, 0.8399, 0.1044], ["B", "3b", 0, 0, 0.5]], "relaxed_in": "r²SCAN", "starting_structure": "a calculated one from the Alexandria database"}, "ground_state": {"method": "r²SCAN", "program": "dft", "energy_above_hull_meV_per_atom": 70, "magnetic_order": "antiferromagnetic"}, "notes_on_the_results": {"notes": ["The plasma frequency is 3.03 eV in the ab plane and 1.81 along c, with a root mean square of 2.69. On their own k-mesh, these sums have 0.39 states per eV and atom at the Fermi level.", "The resistivity times λ is 22.9 × 10⁻¹⁶ Ω m² in the ab plane and 47.1 along c, with a harmonic mean of 27.7."]}, "run_times": {"this_property": ["r²SCAN single point with band energies, 11 runs (20 atoms, 338 k-points, spin-polarised): from 42 s (bands at 35 k-points) to 1.8 min (bands at 160 k-points) on 16 vCPUs (AMD EPYC), summing to 16 min.", "BoltzTraP2, band interpolation and Boltzmann transport, 4 runs (20 atoms, 20 bands): from 4 s (80 irreducible k-points) to 6 s (515 irreducible k-points) on 4 vCPUs (AMD EPYC), summing to 19 s.", "Together these used 4.3 vCPU-hours."]}}